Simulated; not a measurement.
{"formula": "ThSb2", "space_group": "P4/nmm", "property": "optical response and colour of a metal", "method": {"name": "r²SCAN+rVV10", "program": "dft", "known_error": "In our tests on 21 metals, its reflectance near 633 nm missed the measured one by 4 percentage points in the median, but by 19 to 28 in copper, TiN and AuAl₂, and in an earlier test by 38 in VN."}, "notes": ["The spectrum is that of independent particles, without local fields or spin–orbit coupling. The free electrons' damping isn't calculated, but taken as 0.1 eV. The transitions between bands are smeared by 0.1 eV, and their lifetimes, which would smooth peaks and dips, are left out.", "A reflectance is a flat surface's at normal incidence, and the colour is that of its mirror reflection in daylight. They and ε are means over polarisations. The film is free-standing and has that mean ε, and the sunlight is AM1.5G. The sphere is far smaller than the wavelength, and a value for a range is a mean over photon energy. The dip is the lowest clear local minimum from 390 to 750 nm, and its place is only rough.", "The lowest plasmon is taken as the first energy at which ε₁ rises through zero with an ε₂ under 2, or under 5 if that zero is sharp. The strongest peak of energy loss can lie far higher. Over 8 eV ε₁ often grazes zero, so the plasmon can be many eV wide, and another zero could have counted. Its energy hasn't been tested against measurement."], "values": {"unscreened_plasma_energy_of_free_electrons_eV": 4.53, "least_unscreened_plasma_energy_over_polarisations_eV": 2.77, "polarisation_of_plasmon_and_onset": "across c", "lowest_plasmon_eV": 15.25, "interband_onset_eV": null, "reflectance_percent": {"450 nm": 50, "550 nm": 45, "633 nm": 42, "650 nm": 41}, "permittivity_at_633_nm": {"ε1": 8.9, "ε2": 12}, "dip_in_reflectance": {"wavelength_nm": 670, "reflectance_percent": 41}, "interband_ε2": {"0.5 eV": 26, "0.75 eV": 19, "1 eV": 21, "1.25 eV": 17, "1.5 eV": 10, "2 eV": 12, "3 eV": 19, "5 eV": 11}, "colour_CIELAB": {"L*": 73, "a*": 0, "b*": -5, "C*": 5}, "sunlight_absorbed_by_an_opaque_piece_percent": 48, "daylight_through_a_10_nm_film_percent": 28, "width_of_hyperbolic_range_eV": 0.0, "absorption_of_a_small_sphere_in_water_um2_per_um3": {"400 to 700 nm": 12, "700 to 1350 nm": 7.3}, "mean_interband_ε2_from_800_to_2500_nm": 18}, "structure": {"origin_choice": 2, "cell": {"a": 4.388, "c": 9.179}, "sites": [["Th", "2c", 0.25, 0.25, 0.2773], ["Sb", "2a", 0.75, 0.25, 0], ["Sb", "2c", 0.25, 0.25, 0.6331]], "relaxed_in": "r²SCAN+rVV10", "starting_structure": "a measured one from the Crystallography Open Database"}, "ground_state": {"method": "r²SCAN+rVV10", "program": "dft", "energy_above_hull_meV_per_atom": 0, "magnetic_order": "none"}, "notes_on_the_results": {"notes": ["The free electrons' plasma energy is 4.53 eV (5.2 across c and 2.8 along c). The plasmon is given for light polarised across c, where the crystal conducts best. That polarisation's ε₁ first rises through zero at 1.66 eV, but with an ε₂ of 12 that is too damped to count as a plasmon. The lowest zero that is sharp, or has little loss, is the plasmon at 15.25 eV.", "Up to 8 eV, the mean ε₂ of the transitions between bands has a local peak of 21 at 2.7 eV. For light polarised across c, the ε₂ of the transitions between bands is already over 1 at 0.3 eV, the lowest energy that is looked at, so no onset is given. A clear window, in which it stays under 1 just above the plasmon, is looked for only where the plasmon lies under 5 eV.", "Between 0.5 and 5 eV, a small sphere of it in water absorbs with its most prominent peak at 1.56 eV, where its cross-section for each volume is 11 μm² per μm³ and ε is −2.4 + 11i for the polarisation that absorbs most. By 5 eV that cross-section has risen further, to 47. The sphere's plasmon needs ε₁ near −3.5 and a small ε₂.", "From 0.62 eV to 1.65 eV, ε₁ is negative for one polarisation and positive for another, and that is the widest of several such stretches. But to count as hyperbolic it has to be larger in size than ε₂ in both, and no such range is 0.05 eV wide. Within that stretch it comes nearest at 1.32 eV, where ε is −12 + 17i across c and 9.3 + 11i along c."]}, "run_times": {"this_property": ["r²SCAN+rVV10 single point with independent-particle optics (6 atoms, 384 k-points, 73 empty bands): 21 min on 4 vCPUs (AMD EPYC)."]}}